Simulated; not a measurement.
{"formula": "TlTiWO5F", "space_group": "Ima2", "property": "band gap under pressure", "method": {"name": "r²SCAN, from cells of slightly less and more volume with the shape and atoms relaxed, at 0 K", "program": "dft", "known_error": "In our tests of r²SCAN on nine mostly stiff crystals without moments, the gap's dE/d ln V was on average 1.0 eV from the measured one and its dE/dP 7 meV per GPa, though a soft crystal's error per GPa can be many times that."}, "notes": ["The slopes leave out spin–orbit coupling, which can change them.", "The remaining notes are on the crystal's structure and ground state.", "In a wide-gap oxide of Ti, V, Nb, Ta, Mo or W, the gap in r²SCAN is typically 0 to 15% below the measured edge of absorption, by our tests."], "caution": "Some of these results are doubtful; see the notes after them.", "values": {"gap_slope_with_pressure_meV_per_GPa": -10.7, "gap_slope_with_log_volume_eV": 0.91, "least_direct_gap_slope_with_log_volume_eV": 0.04, "hydrostatic_bulk_modulus_GPa": 85.2}, "structure": {"cell": {"a": 7.243, "b": 10.176, "c": 7.394}, "sites": [["Tl", "4b", 0.25, 0.1402, 0], ["Ti", "4b", 0.25, 0.7309, 0.358], ["W", "4a", 0, 0, 0.5907], ["O", "4b", 0.25, 0.064, 0.6171], ["O", "8c", 0.0634, 0.6218, 0.3005], ["O", "8c", 0.0658, 0.6269, 0.935], ["F", "4b", 0.25, 0.6815, 0.618]], "relaxed_in": "r²SCAN", "starting_structure": "a calculated one from the Materials Project"}, "ground_state": {"method": "r²SCAN", "program": "dft", "energy_above_hull_meV_per_atom": 22, "band_gap_eV": 3.39, "band_gap_with_spin_orbit_eV": 3.34, "magnetic_order": "none"}, "notes_on_the_results": {"notes": ["With 2% less and more volume (steps of 0.02 in ln V), and the shape and atoms relaxed, the pressure changes by +1.79 and −1.62 GPa, which is a bulk modulus of 85.2 GPa. Each 1% of volume changes a by 0.21%, b by 0.32% and c by 0.47%.", "The r²SCAN gap changes by −16 meV when squeezed and by +21 meV when stretched, so dE/d ln V is 0.91 eV and dE/dP is −10.7 meV per GPa.", "The least direct gap changes by +1 meV when squeezed and by +2 meV when stretched, so its dE/d ln V is 0.04 eV and its dE/dP is −0.5 meV per GPa. The two sides differ, so that slope is rough.", "Its elastic constants didn't settle whether the structure is mechanically stable, and these results are for it with its symmetry kept.", "A slope of under 1 eV in the volume is within the method's error, so even its sign is unsure."]}, "run_times": {"this_property": ["r²SCAN relaxation in a fixed cell, 6 runs (18 atoms, 5×5×5 k-mesh): from 15 s (1 step) to 50 s (6 steps) on 16 vCPUs (Intel Xeon), summing to 3.4 min.", "r²SCAN single point with band energies (18 atoms, 48 k-points, bands at 21 k-points): 15 s on 4 vCPUs (Intel Xeon).", "r²SCAN single point with band energies, 2 runs (18 atoms, 45 k-points, bands at 40 k-points): 11 to 13 s each on 16 vCPUs (Intel Xeon).", "Together these used 61 vCPU-minutes."]}}